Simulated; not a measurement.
{"formula": "Bi2MgMnO6", "space_group": "P2_1/c", "property": "orbital make-up of the electronic states", "method": {"name": "r²SCAN+U (U = 1.7 eV on Mn), with Löwdin's projections of the states", "program": "our DFT code", "known_error": "In our tests on eleven compounds of Cr to Ni, VASP's U, which acts on other orbitals than our DFT code's, gave the d states 1 to 9 points more of the valence edge, in one made the lowest empty state another band's, and moved the d states' centre up by up to 0.4 eV and the anion's p down by up to 0.6 in the five where those were compared, while another choice of orbitals often changes a share by 10 to 60% of itself."}, "notes": ["Our DFT code projects the states on free atoms' orbitals, made orthogonal by Löwdin's method, and our own script averages over energy, so counts and shares are approximate.", "A shell's centre is the mean energy of the middle 80% of its filled states, over all its element's atoms, and its marks are the means around their 10% and 90% points. Its count includes its share of the bonds, so a formally empty shell has one too.", "What a shell has below the lowest energy that is counted, as in the 2s bands of N, O and F, is left out, so its count can be short.", "Energies are from the valence-band top, and states are counted down to −12 eV, or −17 for Bi 6s. A shell may have gaps between its marks, so its centre is a mean and needn't be a level. Weight in a distant band can pull a mark far out, and the centre too.", "The U lowers the filled states of the shell that it acts on and raises the empty ones, so these figures depend on its size.", "The shares of the highest filled and the lowest empty state are means over any states that are degenerate with them. Those within 0.3 eV can differ, since a flatter band nearby can outweigh that state.", "The rest of the states lies in shells that aren't named, such as most elements' outer s, or in no orbital, as between the atoms. Most metals' empty p shells aren't projected on, so their neighbours' counts and shares take in part of that weight.", "These states are calculated without spin–orbit coupling, which would split Bi 6p.", "The remaining notes are on the crystal's structure and ground state.", "In our tests on oxides, the gap in r²SCAN with a U missed measured ones by 0.5 eV on average, and was about as often too wide as too narrow.", "r²SCAN+U can choose the wrong magnetic order, or give one to a crystal that really has none."], "structure": {"cell": {"a": 5.365, "b": 5.633, "c": 9.407, "beta": 124.82}, "sites": [["Bi", "4e", 0.2332, 0.0549, 0.7406], ["Mg", "2a", 0, 0, 0], ["Mn", "2d", 0.5, 0, 0.5], ["O", "4e", 0.1726, 0.1884, 0.4667], ["O", "4e", 0.2567, 0.7225, 0.4515], ["O", "4e", 0.3444, 0.0298, 0.2605]], "relaxed_in": "r²SCAN+U (U = 1.7 eV on Mn)", "starting_structure": "a calculated one from the Alexandria database"}, "values": {"filled_shells": {"Bi 6s": {"electrons_per_atom": 1.8, "centre_eV": -8.67, "lower_mark_eV": -10.4, "upper_mark_eV": -0.9}, "Bi 6p": {"electrons_per_atom": 1.3, "centre_eV": -4.21, "lower_mark_eV": -6.0, "upper_mark_eV": -2.1}, "Mn 3d": {"electrons_per_atom": 4.8, "centre_eV": -4.47, "lower_mark_eV": -6.1, "upper_mark_eV": -1.9}, "O 2p": {"electrons_per_atom": 5.1, "centre_eV": -3.14, "lower_mark_eV": -5.7, "upper_mark_eV": -1.1}}, "shares_within_0.3_eV_of_the_valence_band_top_percent": {"O 2p": 79, "Bi 6s": 15, "Mn 3d": 3, "Bi 6p": 1, "the rest": 2}, "shares_within_0.3_eV_of_the_conduction_band_bottom_percent": {"Mn 3d": 50, "O 2p": 31, "Bi 6p": 7, "the rest": 11}, "shares_of_the_highest_filled_state_percent": {"O 2p": 79, "Bi 6s": 16, "Mn 3d": 3, "Bi 6p": 1, "the rest": 2}, "shares_of_the_lowest_empty_state_percent": {"Mn 3d": 49, "O 2p": 25, "Bi 6p": 11, "the rest": 15}}, "ground_state": {"method": "r²SCAN+U", "program": "our DFT code", "energy_above_hull_meV_per_atom": 18, "magnetic_order": "antiferromagnetic"}, "run_times": {"this_property": ["Our DFT code, r²SCAN+U single point with density of states (20 atoms, 100 k-points, 770-point k-mesh for the density of states, spin-polarised): 1.9 min on 16 vCPUs (AMD EPYC)."]}}